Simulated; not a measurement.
{"material": "amorphous Fe₆₃B₁₄Co₁₃W₁₀", "nominal_atomic_percent": {"B": 14.0, "Co": 13.0, "Fe": 63.0, "W": 10.0}, "how_its_cells_were_made": "The learned potential PET-OMat-S 1.0 cooled 4 melts of about 100 atoms (starting temperature 3400 to 3900 K) at 94 to 110 K/ps, with its pressure corrected to DFT's, to 45% of their starting temperature, and then to 300 K in a few ps. VASP, in r²SCAN at one k-point, with collinear spin from a ferromagnetic start, then relaxed each glass's atoms and volume at 0 K. So fast a quench leaves more disorder than a real glass has, and the composition may really crystallise or unmix.", "cell": "Number 3 of 4. One cell's values scatter about the glass's.", "atoms_in_the_cell": {"B": 13, "Co": 13, "Fe": 62, "W": 10}, "structure": {"method": "A learned potential's quench, relaxed in r²SCAN by VASP.", "cubic_cell_side_angstrom": 10.361, "positions_angstrom": {"B": [[2.91, 0.41, 9.59], [0.6, 1.28, 7.61], [4.05, 6.79, 10.33], [1.35, 2.85, 3.08], [1.3, 7.76, 8.81], [0.08, 0.08, 1.39], [6.74, 1.69, 2.24], [1.35, 8.54, 4.97], [3.57, 6.13, 3.96], [8.94, 6.91, 7.92], [5.09, 1.09, 1.76], [6.55, 7.21, 5.57], [6.64, 9.19, 0.04]], "Co": [[6.83, 1.46, 5.94], [6.05, 5.96, 10.19], [6.6, 5.38, 4.8], [3.31, 8.06, 4.42], [4.8, 4.35, 3.67], [7.63, 7.49, 9.38], [9.89, 6.74, 9.85], [2.29, 4.03, 8.95], [6.49, 3.84, 6.69], [0.28, 4.37, 10.08], [8.59, 9.34, 0.4], [4.08, 2.15, 9.98], [7.6, 7.44, 1.5]], "Fe": [[6.69, 9.53, 4.88], [5.45, 1.78, 7.92], [2.48, 3.56, 1.22], [6.73, 1.32, 0.11], [7.82, 7.57, 3.87], [4.05, 10.18, 8.05], [5.24, 3.2, 1.65], [3.0, 8.56, 9.73], [2.8, 1.88, 7.47], [0.42, 0.85, 3.37], [8.09, 1.02, 3.95], [4.47, 9.76, 2.9], [1.79, 6.41, 2.92], [3.41, 6.25, 8.21], [5.13, 8.39, 6.39], [6.94, 3.24, 3.94], [3.11, 8.21, 1.74], [1.05, 8.81, 2.83], [7.76, 8.34, 6.84], [10.22, 7.2, 4.27], [8.03, 2.19, 7.87], [9.96, 6.99, 1.82], [8.37, 5.33, 0.49], [4.47, 4.02, 7.84], [9.25, 0.06, 7.13], [5.52, 1.34, 3.83], [3.34, 1.93, 3.0], [0.74, 8.78, 0.38], [0.39, 4.49, 4.92], [0.14, 3.27, 7.61], [1.48, 1.97, 9.53], [1.36, 0.04, 6.11], [4.16, 4.66, 10.16], [9.6, 8.73, 8.7], [4.47, 5.93, 5.86], [8.86, 3.01, 9.99], [5.38, 7.38, 3.61], [4.0, 5.75, 1.9], [8.68, 1.18, 1.64], [0.38, 2.27, 1.27], [8.51, 4.83, 8.3], [2.25, 0.33, 1.24], [1.86, 2.22, 5.1], [1.87, 6.38, 5.48], [6.33, 6.1, 7.51], [2.56, 4.3, 3.96], [7.8, 3.34, 1.69], [2.42, 4.22, 6.55], [4.72, 10.15, 0.18], [9.09, 9.28, 2.66], [6.71, 9.85, 2.16], [2.47, 10.2, 4.06], [9.55, 9.53, 4.95], [0.47, 4.59, 2.1], [8.62, 3.66, 5.79], [5.36, 7.92, 1.17], [0.08, 8.07, 6.63], [9.61, 2.91, 3.47], [9.86, 1.71, 5.66], [6.43, 5.45, 2.21], [1.38, 9.94, 8.5], [4.44, 2.95, 5.57]], "W": [[9.63, 0.79, 9.55], [8.69, 6.11, 5.93], [1.9, 6.26, 0.18], [5.29, 8.1, 8.81], [6.92, 10.12, 8.37], [8.7, 5.24, 3.3], [6.46, 3.66, 9.48], [0.71, 5.84, 7.79], [2.67, 8.29, 6.92], [4.26, 0.31, 5.69]]}}, "density": {"method": "The volume that VASP's r²SCAN gave after the learned potential's quench.", "known_error": "Against 31 measured amorphous metals it was 3% high on average, and its root-mean-square error in a change was 9%.", "g_per_cm3": 9.27}}